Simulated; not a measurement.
{"title": "Co-reactant's ligand exchange, on amorphous SiO₂ with 4.1 OH per nm²: first Ta(NMe₂)₅ binds at O–H and loses NMe₂ as HNMe₂; then the grafted group loses NMe₂ as HNMe₂ to another O–H; and in this step H₂O replaces the grafted group's NMe₂ with OH, releasing HNMe₂", "sort": "co-reactant's ligand exchange", "process": "Steps of this sort occur in a co-reactant's half-cycle of atomic layer deposition. These molecules and this surface are one of many combinations that were calculated for comparison, and need not be a working process.", "equation": "(O)₂Ta(NMe₂)₃* + H₂O → (O)₂Ta(NMe₂)₂(OH)* + HNMe₂", "notation": "A star marks what is bound to the surface. The atoms before a grafted atom count the surface's hydrogens that its ligands have taken, and it may be bonded to more. NMe₂ is dimethylamido.", "surface": "amorphous SiO₂ with 4.1 OH per nm², carrying the product of O–H* + Ta(NMe₂)₅ → O–Ta(NMe₂)₄* + HNMe₂, and then of O–H* + O–Ta(NMe₂)₄* → (O)₂Ta(NMe₂)₃* + HNMe₂. Its Ta atom is bonded to two O of the face's own", "molecules": ["Ta(NMe₂)₅, pentakis(dimethylamido)tantalum (PDMAT)", "H₂O, water", "HNMe₂, dimethylamine"], "method": {"slab": "The slab was cut from a glass that the learned potential PET-MAD-S 1.6 quenched from the melt, and that r²SCAN+rVV10 relaxed to zero stress. Its lower part is held, and the cut bonds there are capped with H or OH. That potential chose which silanols to condense, and annealed the top, and r²SCAN+rVV10 then chose among several forms. This is one patch of 1.5 nm² of one glass, whose sites differ from each other and from other patches'. It has strained small rings, and hollows about 5 Å deep. The first exchange was kept to silanols with another Si's within 3.2 Å, so that a second is in reach. For this record DFT relaxed all but the 34 held atoms of the slab's 127 (TaSi₂₉C₆H₂₈N₃O₆₀), in a periodic cell of 12.05 by 12.04 Å at 91° (1.45 nm²) that is 27.5 Å high. Any DFT that went into making the slab beforehand, as for its lattice constants, was done in our DFT code, another plane-wave PAW code.", "dft": "Plane-wave PAW DFT in VASP 6.6.1, with a cutoff of 500 eV, the Γ point alone, Gaussian smearing of 0.01 eV and a dipole correction. Each gas is one molecule in a box, at the same cutoff. The PAW datasets are VASP's C_GW_new, H_GW, N_GW_new, O_GW_new, Si and Ta_sv_GW, whose projectors are applied in real space on slabs. Structures were converged on r²SCAN+rVV10's own forces, to 0.03 eV/Å unless a doubt says otherwise, by our optimiser, in which a learned potential only chooses the next point. Each energy is then a single point from a fresh start, with its total moment held at a whole number. Where a closed shell on a slab had orbitals that polarise easily, or a narrow gap, a start with opposed moments was tried too, and a triplet if that won, if the gap was narrow or, in r²SCAN+rVV10, if one atom had filled and empty levels close together. A molecule with a small gap was tried at other total moments. Other methods began from r²SCAN+rVV10's moments, and on a slab kept an open shell's total. The lowest state is given, and that search can miss a lower one. The values in HSE06-D3(BJ), rev-vdW-DF2 and RPBE are such single points on r²SCAN+rVV10's structures, and not those methods' own minima or saddles. RPBE has no dispersion term, so can put a state that dispersion binds, as it does a large adsorbed molecule, far too high. Short launches in RPBE start each run, seed its spins, and print the charges of r²SCAN+rVV10's orbitals, which they then hold still. Their energies and forces, of which VASP can warn, aren't used.", "search": "Paths were searched with the potential PET-MAD (PET-MAD-S 1.6, learned from r²SCAN without spin), with D3(BJ) added. From 3 choices of reacting atoms it relaxed 252 poses with the bonds half made, tried to climb from 33 of them to saddles, and drove the bonds from 20 other starts, and found 49 paths, repeats included. A second learned potential made 155 further searches for saddles and relaxed 200 poses of the adsorbed gas. The path that is given began as the second potential's proposal. 5 of the lowest paths were then tried in DFT. The record gives one that runs downhill from the gas if there is one, and otherwise the lowest, preferring those without side reactions. Each saddle has a negative curvature in DFT, and was followed down on both sides. A lower path, or another reaction altogether, may exist. Any barrier between the gas and the path's start wasn't searched for in DFT.", "clusters": "A value “on a cluster” is the slab's in HSE06-D3(BJ), plus the named method's less HSE06-D3(BJ)'s on C3H16N3O3Ta, which is cut from each structure around the reacting atoms, with H on its 5 cut bonds. A gas is its own cluster. Those runs are PySCF's, all-electron and scalar-relativistic (X2C), with density fitting and no counterpoise correction. The functionals are in x2c-TZVPPall with added diffuse functions, and the VV10 and rVV10 terms are evaluated on densities that were converged without them. Whatever the cluster leaves out, such as most of a molecule's binding by dispersion, stays the hybrid's. As a test of the cut, the change from r²SCAN+rVV10 to HSE06-D3(BJ) in the barrier differs by 0.04 eV between cluster and slab, or 8% of that value. In six other cases, ωB97M-V's values on a cluster lay a mean 0.07 eV (6%) from its values on the whole slab in our DFT code, mostly binding more, and 0.19 eV (25%) for one adsorption.", "zero_point_terms": "They are harmonic, from the vibrations of 12 atoms at and around the reacting bonds, with all the others held. Each is for r²SCAN+rVV10's own states, and needn't suit a method whose value is between others. None is given for a value whose free molecule isn't wholly among those atoms. DFT's are from central differences of 0.03 Å, which soften the turning of an X–H, so that a free H₂'s or HF's reads up to about 200i cm⁻¹. "}, "known_errors": ["This sort of step missed our check against measurements. Against 4 measured apparent activation energies, of silanes with silica's OH and of water with Al–CH₃, with zero-point terms added, r²SCAN+rVV10 was off by 0.27 eV on average (31% of their mean size), and too low in 2. On the same structures the error was 0.26 eV (30%) in HSE06-D3(BJ), 0.28 eV (33%) in rev-vdW-DF2, 0.48 eV (56%) in RPBE. Of 5 differences over 0.3 eV between those cases, r²SCAN+rVV10 had the right sign in 3, and was off by 0.45 eV (55%) on average. One reference was measured in supercritical CO₂, and one is our slope through two measured rates. No barrier of a metal precursor, or on a nitride, was checked. As a rough test of energies, one molecule's ligand exchanges in r²SCAN+rVV10 released this share of a whole cycle's measured heat, which includes the film's condensation: 72% for Al₂O₃. These checks, and any counts of repeated searches, are from calculations in our DFT code, another code. On our DFT code's structures for 81 cases, VASP's barriers and energies differed from that code's by a mean 0.016 eV in r²SCAN+rVV10 (1.4% of their mean size), by 0.009 eV or less in HSE06-D3(BJ) and RPBE (under 1%), and by 0.031 eV in rev-vdW-DF2 (3%). In the 38 quickest of 64 cases that were repeated whole, r²SCAN+rVV10's values differed by a median 0.013 eV (1%). But three of those searches ended with another path or site, and had values up to fourfold, or 1.5 eV, apart.", "In 97 random steps of this kind, searched with one potential, a second search with twice the tries found a path more than 0.1 eV lower, or one with no barrier, in 16, where barriers averaged 0.9 eV. Three slower ones hadn't ended, and neither search can find a mechanism that wasn't among its routes.", "In our DFT code, a finer k-mesh moved barriers and reaction energies by under 0.01 eV on average (under 1%), and by 0.17 eV at most.", "Energies are electronic ones, extrapolated to no smearing, with no zero-point, thermal or entropy terms and no spin–orbit coupling. They hold for this slab and coverage, and the slab's size wasn't varied for this case."], "doubts": ["Some of these results are doubtful; see the notes after them."], "reacting_bonds": {"site_and_mechanism": "at the grafted Ta, with the molecule's hydrogen going straight to the NMe₂", "bonds_to_form": ["H129–N102", "Ta100–O128"], "bonds_to_break": ["O128–H129"], "bonds_free_to_break_or_stay": ["Ta100–N102"]}, "outcome": "One saddle was found on the path. The path's largest rise is from the path's end to the products apart.", "values": [{"quantity": "barrier", "definition": "The energy of the saddle less that of the adsorbed complex. The path itself starts 0.41 eV above the latter, and no barrier between those two was calculated.", "eV": {"r²SCAN+rVV10": 0.52, "HSE06-D3(BJ)": 0.63, "rev-vdW-DF2": 0.55, "RPBE": 0.67, "ωB97M-V on a cluster": 0.58}, "agreement": "The slab's 3 methods with dispersion span 0.11 eV, or 21% of r²SCAN+rVV10's value.", "zero_point_term_to_add_eV": {"r²SCAN+rVV10": -0.08}}, {"quantity": "saddle's energy from the gas", "definition": "The energy of the saddle less that of the reactants apart. It's negative where the saddle lies below the gas's level.", "eV": {"r²SCAN+rVV10": -0.32, "HSE06-D3(BJ)": -0.13, "rev-vdW-DF2": -0.21, "RPBE": 0.4, "ωB97M-V on a cluster": -0.15}, "agreement": "The slab's 3 methods with dispersion agree on the sign, and span 0.19 eV, or 59% of r²SCAN+rVV10's value. RPBE, without dispersion, has the opposite sign to r²SCAN+rVV10.", "zero_point_term_to_add_eV": {"r²SCAN+rVV10": 0.03}}, {"quantity": "reverse barrier", "definition": "The energy of the saddle less that of the path's end.", "eV": {"r²SCAN+rVV10": 1.13, "HSE06-D3(BJ)": 1.14, "rev-vdW-DF2": 1.07, "RPBE": 1.11, "ωB97M-V on a cluster": 1.27}, "agreement": "The slab's 3 methods with dispersion span 0.07 eV, or 6% of r²SCAN+rVV10's value.", "zero_point_term_to_add_eV": {"r²SCAN+rVV10": -0.11}}, {"quantity": "largest rise", "definition": "Each method's own largest rise from one state to a later one, between the reactants and the products, among the states that it calculated. In r²SCAN+rVV10 it's from the path's end to the products apart.", "eV": {"r²SCAN+rVV10": 1.09, "HSE06-D3(BJ)": 0.96, "rev-vdW-DF2": 0.97, "RPBE": 0.67, "ωB97M-V on a cluster": 1.09}, "agreement": "The slab's 3 methods with dispersion span 0.13 eV, or 12% of r²SCAN+rVV10's value."}, {"quantity": "adsorption energy", "definition": "The energy of the adsorbed complex less that of the reactants apart. It's negative where the gas binds, before it reacts. Only places near the reacting sites were searched.", "eV": {"r²SCAN+rVV10": -0.85, "HSE06-D3(BJ)": -0.75, "rev-vdW-DF2": -0.76, "RPBE": -0.27, "ωB97M-V on a cluster": -0.74}, "agreement": "The slab's 3 methods with dispersion agree on the sign, and span 0.10 eV, or 12% of r²SCAN+rVV10's value. RPBE, without dispersion, has the same sign as r²SCAN+rVV10.", "zero_point_term_to_add_eV": {"r²SCAN+rVV10": 0.1}}, {"quantity": "reaction energy", "definition": "The energy of the products apart less that of the reactants apart. It's negative where the step releases energy. The surface after was relaxed from this path's end, and may not be in its lowest form.", "eV": {"r²SCAN+rVV10": -0.36, "HSE06-D3(BJ)": -0.31, "rev-vdW-DF2": -0.31, "RPBE": -0.61, "ωB97M-V on a cluster": -0.33}, "agreement": "The slab's 3 methods with dispersion agree on the sign, and span 0.05 eV, or 14% of r²SCAN+rVV10's value. RPBE, without dispersion, has the same sign as r²SCAN+rVV10."}, {"quantity": "reaction energy before anything leaves", "definition": "The energy of the path's end less that of the reactants apart.", "eV": {"r²SCAN+rVV10": -1.46, "HSE06-D3(BJ)": -1.27, "rev-vdW-DF2": -1.28, "RPBE": -0.71, "ωB97M-V on a cluster": -1.43}, "agreement": "The slab's 3 methods with dispersion agree on the sign, and span 0.19 eV, or 13% of r²SCAN+rVV10's value. RPBE, without dispersion, has the same sign as r²SCAN+rVV10.", "zero_point_term_to_add_eV": {"r²SCAN+rVV10": 0.14}}, {"quantity": "desorption energy of what leaves", "definition": "The energy of the products apart less that of the path's end. It includes the surface's relaxation afterwards, and no barrier to it was searched for.", "eV": {"r²SCAN+rVV10": 1.09, "HSE06-D3(BJ)": 0.96, "rev-vdW-DF2": 0.97, "RPBE": 0.1, "ωB97M-V on a cluster": 1.09}, "agreement": "The slab's 3 methods with dispersion agree on the sign, and span 0.13 eV, or 12% of r²SCAN+rVV10's value. RPBE, without dispersion, has the same sign as r²SCAN+rVV10."}], "rate_constants": {"about": "log₁₀ of rates in s⁻¹ over one saddle at one site, by harmonic transition-state theory. Each takes its method's energies, and r²SCAN+rVV10's quantum vibrations of the atoms that the zero-point terms cover, with those under 50 cm⁻¹ raised to that. The spread is that of the methods with dispersion. It isn't the whole error, since tunnelling, other paths, anharmonic motion and the other atoms' entropy are left out. None is given where a barrier is too low for the theory, or from a molecule that the method binds by under 3kT. They haven't been checked against measurements, and aren't rates of growth or etching.", "tables": [{"of": "From the gas over the saddle. It's for a free site and an ideal gas at 1 Torr, and holds while adsorbed molecules mostly desorb again. None is given where they would mostly fill the site.", "rates": [{"celsius": 100, "log10_per_second": {"r²SCAN+rVV10": null, "HSE06-D3(BJ)": 3.4, "rev-vdW-DF2": 4.6, "RPBE": -3.7, "ωB97M-V on a cluster": 3.8}}, {"celsius": 200, "log10_per_second": {"r²SCAN+rVV10": null, "HSE06-D3(BJ)": 3.1, "rev-vdW-DF2": 4.0, "RPBE": -2.5, "ωB97M-V on a cluster": 3.4}}, {"celsius": 300, "log10_per_second": {"r²SCAN+rVV10": 4.6, "HSE06-D3(BJ)": 2.8, "rev-vdW-DF2": 3.6, "RPBE": -1.8, "ωB97M-V on a cluster": 3.1}, "spread_in_decades": 1.8}, {"celsius": 400, "log10_per_second": {"r²SCAN+rVV10": 4.2, "HSE06-D3(BJ)": 2.7, "rev-vdW-DF2": 3.3, "RPBE": -1.2, "ωB97M-V on a cluster": 2.9}, "spread_in_decades": 1.5}]}, {"of": "From the adsorbed complex over the saddle. The molecule can desorb instead, so this doesn't rank gases by how readily they react. Another stretch of the step rises by more than this barrier, so the whole step can be slower.", "rates": [{"celsius": 100, "log10_per_second": {"r²SCAN+rVV10": 6.2, "HSE06-D3(BJ)": 4.8, "rev-vdW-DF2": 5.8, "RPBE": 4.2, "ωB97M-V on a cluster": 5.4}, "spread_in_decades": 1.4}, {"celsius": 200, "log10_per_second": {"r²SCAN+rVV10": 7.4, "HSE06-D3(BJ)": 6.3, "rev-vdW-DF2": 7.2, "RPBE": 5.9, "ωB97M-V on a cluster": 6.8}, "spread_in_decades": 1.1}, {"celsius": 300, "log10_per_second": {"r²SCAN+rVV10": 8.3, "HSE06-D3(BJ)": 7.3, "rev-vdW-DF2": 8.0, "RPBE": 7.0, "ωB97M-V on a cluster": 7.8}, "spread_in_decades": 1.0}, {"celsius": 400, "log10_per_second": {"r²SCAN+rVV10": 8.8, "HSE06-D3(BJ)": 8.0, "rev-vdW-DF2": 8.6, "RPBE": null, "ωB97M-V on a cluster": 8.4}, "spread_in_decades": 0.8}]}, {"of": "Backwards from the path's end over the saddle. The molecule can desorb instead, so this doesn't rank gases by how readily they react.", "rates": [{"celsius": 100, "log10_per_second": {"r²SCAN+rVV10": -1.2, "HSE06-D3(BJ)": -1.3, "rev-vdW-DF2": -0.4, "RPBE": null, "ωB97M-V on a cluster": -3.0}, "spread_in_decades": 2.6}, {"celsius": 200, "log10_per_second": {"r²SCAN+rVV10": 1.8, "HSE06-D3(BJ)": 1.7, "rev-vdW-DF2": 2.4, "RPBE": null, "ωB97M-V on a cluster": 0.3}, "spread_in_decades": 2.1}, {"celsius": 300, "log10_per_second": {"r²SCAN+rVV10": 3.7, "HSE06-D3(BJ)": 3.6, "rev-vdW-DF2": 4.2, "RPBE": null, "ωB97M-V on a cluster": 2.5}, "spread_in_decades": 1.7}, {"celsius": 400, "log10_per_second": {"r²SCAN+rVV10": 5.1, "HSE06-D3(BJ)": 5.0, "rev-vdW-DF2": 5.5, "RPBE": null, "ωB97M-V on a cluster": 4.0}, "spread_in_decades": 1.5}]}]}, "notes": ["A separate search over sites and conformers found no product of this equation alone that lies more than 0.05 eV below this path's.", "HSE06-D3(BJ)'s exact exchange is on VASP's coarser grid (PRECFOCK = Fast). "], "states": {"about": "All of these are r²SCAN+rVV10's, unless a key names another method. An atom's number is its place in the cell, and a bonded neighbour is any atom within about 1.3 times the sum of the covalent radii, which at a saddle can be a mere contact. Energies count from the surface before the step, with any arriving gas far away. An imaginary wavenumber is from DFT's curvature along a direction that the optimiser's model gave, so its size is roughly a lower limit. Stiff vibrations are the harmonic ones above 1300 cm⁻¹, of the atoms around the reacting bonds alone. A slab's gap and edges are those of the whole thin slab at its k-points, surface states and underside included, so they aren't the material's own. Where a molecule has no bound empty level, its LUMO is a state of its box. The dipole is the whole cell's, and is positive where its positive end is on top. Bader's charges are from VASP's smooth valence density, in basins that critic2 found, and in tests lay up to 0.23 e from those of our DFT code (about 6% of Si's, and 10% of H's). ", "in_order": [{"state": "the surface before the step", "is": "a minimum", "lengths_Å": {"Ta100–N102": 1.99}, "bonded_neighbours_Å": {"Ta100": "N120 1.93, N102 1.99, N111 1.99, O94 1.97, O97 2.11, C121 2.79", "N102": "C103 1.46, C101 1.46, Ta100 1.99"}, "bader_charges_e": {"Ta100": 2.66, "N102": -1.26}, "gap_eV": {"r²SCAN+rVV10": 3.88, "HSE06-D3(BJ)": 4.8}, "band_edges_from_the_vacuum_eV": {"r²SCAN+rVV10": {"highest_filled": -5.45, "lowest_empty": -1.56}, "HSE06-D3(BJ)": {"highest_filled": -6.05, "lowest_empty": -1.24}}, "dipole_e_Å": -0.03}, {"state": "the arriving gas", "is": "a molecule of H₂O", "lengths_Å": {"O128–H129": 0.96}, "stiff_vibrations_per_cm": [1629, 3778, 3882], "bonded_neighbours_Å": {"O128": "H129 0.96, H130 0.96", "H129": "O128 0.96"}, "bader_charges_e": {"O128": -1.25, "H129": 0.62}, "homo_lumo_gap_eV": {"r²SCAN+rVV10": 7.19, "HSE06-D3(BJ)": 7.95}}, {"state": "the adsorbed complex", "is": "a minimum off the path, the lowest that was found with the gas whole, which may lie at another site", "energy_eV": -0.85, "lengths_Å": {"O128–H129": 0.98, "H129–O97": 1.88, "O128–H93": 1.88}, "stiff_vibrations_per_cm": [1646, 3406, 3826], "bonded_neighbours_Å": {"H93": "O92 0.98", "O97": "Si74 1.59, Ta100 2.08", "O128": "H130 0.96, H129 0.98", "H129": "O128 0.98"}, "bader_charges_e": {"H93": 0.71, "O97": -1.5, "O128": -1.32, "H129": 0.69, "sum over the atoms from the gas": 0.02}, "gap_eV": {"r²SCAN+rVV10": 3.39, "HSE06-D3(BJ)": 4.32}, "dipole_e_Å": -0.07}, {"state": "the path's start", "is": "a minimum", "energy_eV": -0.44, "lengths_Å": {"H129–N102": 2.36, "Ta100–O128": 2.34, "O128–H129": 0.97, "Ta100–N102": 2.02}}, {"state": "the saddle", "is": "a saddle", "energy_eV": -0.32, "lengths_Å": {"H129–N102": 1.44, "Ta100–O128": 2.24, "O128–H129": 1.11, "Ta100–N102": 2.16}, "angles_deg": {"O128–H129–N102": 138, "Ta100–N102–H129": 75, "H129–O128–Ta100": 77, "N102–Ta100–O128": 66}, "imaginary_wavenumber_per_cm": 492, "stiff_vibrations_per_cm": [1505, 1918, 3749], "bonded_neighbours_Å": {"Ta100": "O94 1.94, O97 2.14, O128 2.24, N120 1.96, N111 1.98, N102 2.16, H129 2.26, C121 2.79", "N102": "C101 1.46, C103 1.46, Ta100 2.16", "O128": "H130 0.97, H129 1.11, Ta100 2.24", "H129": "O128 1.11, Ta100 2.26"}, "bader_charges_e": {"Ta100": 2.73, "N102": -1.26, "O128": -1.3, "H129": 0.6}, "gap_eV": {"r²SCAN+rVV10": 3.64, "HSE06-D3(BJ)": 4.6}, "dipole_e_Å": -0.14}, {"state": "the path's end", "is": "a minimum", "energy_eV": -1.46, "lengths_Å": {"H129–N102": 1.02, "Ta100–O128": 1.93, "O128–H129": 2.68, "Ta100–N102": 2.41}, "stiff_vibrations_per_cm": [1442, 3444, 3828], "bonded_neighbours_Å": {"Ta100": "O128 1.93, O94 1.96, O97 2.16, N120 1.96, N111 1.99, N102 2.41", "N102": "H129 1.02, C101 1.47, C103 1.47, Ta100 2.41", "O128": "H130 0.96, Ta100 1.93", "H129": "N102 1.02"}, "bader_charges_e": {"Ta100": 2.78, "N102": -1.2, "O128": -1.24, "H129": 0.45}, "gap_eV": {"r²SCAN+rVV10": 3.2, "HSE06-D3(BJ)": 4.15}, "dipole_e_Å": 0.26}, {"state": "the surface after the step", "is": "a minimum", "lengths_Å": {"Ta100–O128": 1.92}, "stiff_vibrations_per_cm": [3754], "bonded_neighbours_Å": {"Ta100": "O128 1.92, O94 1.94, O97 2.14, N120 1.93, N111 1.97", "O128": "H130 0.97, Ta100 1.92"}, "bader_charges_e": {"Ta100": 2.73, "O128": -1.2}, "gap_eV": {"r²SCAN+rVV10": 3.85, "HSE06-D3(BJ)": 4.81}, "band_edges_from_the_vacuum_eV": {"r²SCAN+rVV10": {"highest_filled": -5.81, "lowest_empty": -1.96}, "HSE06-D3(BJ)": {"highest_filled": -6.44, "lowest_empty": -1.63}}, "dipole_e_Å": -0.33}, {"state": "the leaving gas", "is": "a molecule of C₂H₇N", "lengths_Å": {"H129–N102": 1.01}, "stiff_vibrations_per_cm": [1473, 3489], "bonded_neighbours_Å": {"N102": "H129 1.01, C103 1.45, C101 1.45", "H129": "N102 1.01"}, "bader_charges_e": {"N102": -1.14, "H129": 0.39}, "homo_lumo_gap_eV": {"r²SCAN+rVV10": 5.13, "HSE06-D3(BJ)": 5.61}}]}, "structures": {"about": "Positions in Å of the reacting groups and the atoms that hold them, with the vacuum along +z. The slab is periodic in its plane, so two bonded atoms may be printed a cell apart. The minima and saddles are r²SCAN+rVV10's.", "the path's start": "O94 7.35 5.71 15.59; O97 7.51 2.98 16.00; Ta100 6.10 4.52 16.50; C101 8.31 4.30 18.55; N102 6.88 4.49 18.36; C103 6.16 4.44 19.61; H104 8.87 4.48 17.63; H105 8.56 3.28 18.90; H106 8.68 5.00 19.31; H107 6.28 3.47 20.13; H108 5.10 4.61 19.44; H109 6.53 5.21 20.30; N111 4.89 6.00 17.10; N120 4.71 3.91 15.20; C121 4.72 4.76 14.00; O128 5.23 2.56 17.43; H129 5.95 2.34 18.03; H130 5.25 1.87 16.74", "the saddle": "O94 7.33 5.73 15.59; O97 7.43 3.03 16.00; Ta100 6.01 4.58 16.43; C101 8.26 4.42 18.58; N102 6.81 4.39 18.42; C103 6.16 5.02 19.57; H104 8.74 3.86 17.77; H105 8.55 3.95 19.53; H106 8.66 5.44 18.57; H107 6.44 4.50 20.49; H108 5.08 4.98 19.46; H109 6.46 6.07 19.69; N111 4.89 6.13 16.93; N120 4.66 3.90 15.18; C121 4.67 4.75 13.99; O128 5.16 2.88 17.61; H129 6.03 3.20 18.22; H130 5.34 2.03 17.18", "the path's end": "O94 7.30 5.70 15.53; O97 7.44 3.00 16.05; Ta100 6.00 4.55 16.46; C101 8.77 5.50 18.16; N102 7.51 4.75 18.34; C103 6.83 5.15 19.58; H104 9.32 5.09 17.32; H105 9.39 5.44 19.06; H106 8.54 6.55 17.96; H107 7.48 5.02 20.45; H108 5.92 4.55 19.70; H109 6.55 6.20 19.51; N111 5.01 6.17 17.07; N120 4.76 4.06 15.02; C121 4.69 4.95 13.87; O128 5.22 3.25 17.66; H129 7.74 3.76 18.40; H130 5.52 2.34 17.72"}, "notes_on_the_results": {"doubts": ["The path's start lies 0.41 eV above the adsorbed complex. No path up to it was converged, so a higher saddle may lie there. Or a much easier way may start from that complex."]}, "run_times": ["search for the lowest product with the learned potential PET-MAD and D3(BJ), 3 runs (130 to 147 atoms): 642 to 1,149 s each on 16 vCPUs (AMD EPYC).", "first guesses at the step's saddles with the learned potential PET-MAD and D3(BJ), 3 runs (130 to 147 atoms): 405 to 972 s each on 16 vCPUs (AMD EPYC, Intel Xeon).", "relaxations with a learned potential, and not DFT, 4 runs (120 to 137 atoms): 24 to 67 s each on one shared H100.", "checks of the proposed structures with the learned potential PET-MAD and D3(BJ), 4 runs (130 to 147 atoms): 115 to 557 s each on 8 vCPUs (AMD EPYC, Intel Xeon).", "search for the step's paths with the learned potential PET-MAD and D3(BJ) (130 atoms): 4,612 s on 16 vCPUs (Intel Xeon).", "searches for saddles and their ends with a learned potential, and not DFT, 3 runs (130 atoms): 21 to 481 s each on one shared H100.", "single points of a molecule or a capped cluster in HSE06-D3(BJ), ωB97M-V, r²SCAN+rVV10, in a triple-zeta basis, in PySCF, 7 runs (3 to 26 atoms): 15 to 474 s each on 8 vCPUs (AMD EPYC, Intel Xeon)."]}